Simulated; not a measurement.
{"material": "ZnO with S on 4.17% of the anion sites, stress-free", "series": ["ZnO with n S on anion sites, in a cell of 48 formula units, stress-free: the number n changes"], "method": "Plane-wave PAW DFT in our DFT code, with static nuclei, in a neutral periodic cell of 48 formula units, Zn48O46S2. Structures were searched with the learned potential PET-MAD, which also proposed the steps, and relaxed on r²SCAN+rVV10's forces at the k-point (¼, ¼, ¼). Values in r²SCAN, PBEsol and LDA are each relaxed again in that functional, on its own lattice, and HSE06's are single points on the r²SCAN+rVV10 structures. Energies, gaps and charges are taken on four k-points that include Γ, after a search for lower electronic states, which also tries spin in the main method, and in the others if the gap is narrow. A gap is between the last filled and the first empty level there, a defect's included. The smooth cutoff is centred at 570 eV, or 510 eV in HSE06. The cell's size and c/a are free, and it keeps its hexagonal or cubic shape. Coordinations are Hoppe's effective ones, with their weighted bond lengths. PET-MAD tried each compensating vacancy or guest anion on each site in turn, separately in each stress-free phase. The layered structure is the wurtzite's own cell, relaxed with each column's mean buckling held at zero, so it needn't be a minimum. Two cells' levels are lined up by the mean electrostatic potential at their O atoms. There is no vibrational, surface or interface energy.", "known_errors": ["The checks against measurements give mean differences, for r²SCAN+rVV10 unless another method is named. Our marks were set beforehand. A value's is in brackets, and changes between compositions or stresses have to be within 50% of their size, with 80% going the right way.", "The lattice constant a, against AlScN and GaScN films: 0.8% off on 13 values (mark 1%); the changes are 31% off; 9 of 9 go the right way. This met our marks.", "The ratio c/a, against AlScN, AlBN, GaScN and ZnMgO films: 0.9% off on 20 values (mark 1.5%); the changes are 33% off; 12 of 12 go the right way. This met our marks.", "The HSE06 gap, against AlScN, AlBN, AlYN and ZnMgO films: 12% off on 13 values (mark 10%); the changes are 39% off; 7 of 8 go the right way. This missed our marks.", "The dopant's share past which rock salt is lower than wurtzite, against where it first appears in films: 33% off on 4 values (mark 25%). This missed our marks. It's 49% against 35 to 40% in AlScN, 37% against 58% in ZnMgO, and 19% against 30% in AlCrN.", "Other dopants weren't checked, nor the effects of vacancies or strain.", "VASP's r²SCAN+rVV10 differs by 1% on 7 energies (of 339 meV per formula unit on average).", "In undoped crystals, on 33 energies (of 350 meV per formula unit on average), the differences from the RPA are 3% for r²SCAN+rVV10, 5% for r²SCAN, 9% for PBEsol, 6% for LDA and 4% for HSE06.", "A doped cell's stress-free phases are searched twice, the second time harder. So a lower form may remain.", "Another quasi-random arrangement of the dopants changed 36 energies between phases by 5% on average, and 27 meV per formula unit at most."], "energy_over_the_wurtzite_phase_meV_per_formula_unit": {"layered hexagonal (held flat)": {"r²SCAN+rVV10": 131.0, "r²SCAN": 140.9, "PBEsol": 140.4, "LDA": 145.0, "HSE06": 153.0, "methods_agree_on_the_sign": "yes"}, "rock salt": {"r²SCAN+rVV10": 194.5, "r²SCAN": 247.1, "PBEsol": 257.0, "LDA": 252.4, "HSE06": 303.0, "methods_agree_on_the_sign": "yes"}, "zinc blende": {"r²SCAN+rVV10": 16.2, "r²SCAN": 16.7, "PBEsol": 13.5, "LDA": 12.4, "HSE06": 22.0, "methods_agree_on_the_sign": "yes"}}, "lowest_of_these": {"r²SCAN+rVV10": "wurtzite", "r²SCAN": "wurtzite", "PBEsol": "wurtzite", "LDA": "wurtzite", "HSE06": "wurtzite"}, "changes": {"from": "ZnO, stress-free", "the layered hexagonal (held flat) phase's energy over the wurtzite phase's, in meV per formula unit": {"r²SCAN+rVV10": 23.4, "r²SCAN": 22.1, "PBEsol": 18.7, "LDA": 20.6, "HSE06": 21.8, "methods_agree_on_the_sign": "yes"}, "the rock salt phase's energy over the wurtzite phase's, in meV per formula unit": {"r²SCAN+rVV10": 42.8, "r²SCAN": 41.2, "PBEsol": 32.8, "LDA": 35.7, "HSE06": 39.6, "methods_agree_on_the_sign": "yes"}, "the zinc blende phase's energy over the wurtzite phase's, in meV per formula unit": {"r²SCAN+rVV10": -1.2, "r²SCAN": -1.3, "PBEsol": -0.5, "LDA": -0.8, "HSE06": -0.9, "methods_agree_on_the_sign": "too close to tell"}, "the wurtzite phase's gap, in eV": {"r²SCAN+rVV10": 0.02, "r²SCAN": 0.01, "PBEsol": 0.01, "LDA": 0.01, "HSE06": -0.09, "methods_agree_on_the_sign": "too close to tell"}, "the wurtzite phase's last filled and first empty levels, in eV": {"HSE06": [0.14, 0.05]}}, "phases": {"wurtzite": {"search": "PET-MAD relaxed 171 starts, of which 171 kept this phase, and r²SCAN+rVV10 refined 6.", "r²SCAN+rVV10": {"a_A": 3.247, "c_A": 5.235, "c_over_a": 1.612, "mean_u": 0.3794, "least_and_most_buckling_of_a_column_A": [0.32, 0.66], "volume_per_cation_site_A3": 23.9, "by_element": {"Zn": {"coordination": 3.9, "bond_A": 1.974, "bader_charge_e": 1.28}, "O": {"coordination": 4.0, "bond_A": 1.97, "bader_charge_e": -1.29}, "S": {"coordination": 4.1, "bond_A": 2.27, "bader_charge_e": -1.01}}}, "r²SCAN": {"a_A": 3.257, "c_A": 5.251}, "PBEsol": {"a_A": 3.25, "c_A": 5.251}, "LDA": {"a_A": 3.209, "c_A": 5.19}, "gap_eV": {"r²SCAN+rVV10": 1.23, "r²SCAN": 1.27, "PBEsol": 0.73, "LDA": 0.82, "HSE06": 2.48}, "lowest_sites_found": [{"what": "S", "bonded_sites": ["Zn", "Zn", "Zn", "Zn"]}, {"what": "S", "bonded_sites": ["Zn", "Zn", "Zn", "Zn"]}]}, "layered hexagonal (held flat)": {"r²SCAN+rVV10": {"a_A": 3.427, "c_A": 4.523, "c_over_a": 1.32, "mean_u": 0.5, "least_and_most_buckling_of_a_column_A": [0.0, 0.0], "volume_per_cation_site_A3": 23.0, "by_element": {"Zn": {"coordination": 4.2, "bond_A": 2.026, "bader_charge_e": 1.3}, "O": {"coordination": 4.2, "bond_A": 2.019, "bader_charge_e": -1.31}, "S": {"coordination": 5.0, "bond_A": 2.265, "bader_charge_e": -1.01}}}, "r²SCAN": {"a_A": 3.433, "c_A": 4.554}, "PBEsol": {"a_A": 3.425, "c_A": 4.564}, "LDA": {"a_A": 3.386, "c_A": 4.497}, "gap_eV": {"r²SCAN+rVV10": 1.25, "r²SCAN": 1.28, "PBEsol": 0.74, "LDA": 0.83, "HSE06": 2.34}, "last_filled_and_first_empty_levels'_shifts_from_the_wurtzite_phase_eV": {"HSE06": [0.17, 0.03]}}, "rock salt": {"search": "PET-MAD relaxed 171 starts, of which 171 kept this phase, and r²SCAN+rVV10 refined 5.", "r²SCAN+rVV10": {"a_A": 4.293, "volume_per_cation_site_A3": 19.78, "by_element": {"Zn": {"coordination": 5.9, "bond_A": 2.138, "bader_charge_e": 1.32}, "O": {"coordination": 5.9, "bond_A": 2.133, "bader_charge_e": -1.33}, "S": {"coordination": 6.0, "bond_A": 2.314, "bader_charge_e": -1.03}}}, "r²SCAN": {"a_A": 4.306}, "PBEsol": {"a_A": 4.301}, "LDA": {"a_A": 4.25}, "gap_eV": {"r²SCAN+rVV10": 1.52, "r²SCAN": 1.51, "PBEsol": 0.83, "LDA": 1.04, "HSE06": 2.59}, "last_filled_and_first_empty_levels'_shifts_from_the_wurtzite_phase_eV": {"HSE06": [0.11, 0.21]}, "lowest_sites_found": [{"what": "S", "bonded_sites": ["Zn", "Zn", "Zn", "Zn", "Zn", "Zn"]}, {"what": "S", "bonded_sites": ["Zn", "Zn", "Zn", "Zn", "Zn", "Zn"]}]}, "zinc blende": {"search": "PET-MAD relaxed 171 starts, of which 171 kept this phase, and r²SCAN+rVV10 refined 8.", "r²SCAN+rVV10": {"a_A": 4.571, "volume_per_cation_site_A3": 23.88, "by_element": {"Zn": {"coordination": 3.9, "bond_A": 1.974, "bader_charge_e": 1.27}, "O": {"coordination": 4.0, "bond_A": 1.97, "bader_charge_e": -1.28}, "S": {"coordination": 4.0, "bond_A": 2.248, "bader_charge_e": -0.99}}}, "r²SCAN": {"a_A": 4.585}, "PBEsol": {"a_A": 4.579}, "LDA": {"a_A": 4.522}, "gap_eV": {"r²SCAN+rVV10": 1.12, "r²SCAN": 1.16, "PBEsol": 0.62, "LDA": 0.71, "HSE06": 2.36}, "last_filled_and_first_empty_levels'_shifts_from_the_wurtzite_phase_eV": {"HSE06": [-0.01, -0.13]}, "lowest_sites_found": [{"what": "S", "bonded_sites": ["Zn", "Zn", "Zn", "Zn"]}, {"what": "S", "bonded_sites": ["Zn", "Zn", "Zn", "Zn"]}]}}, "r²SCAN+rVV10_structure_of_the_wurtzite_phase": {"cell_A": [[9.742, 0.0, 0.0], [0.0, 11.249, 0.0], [0.0, 0.0, 10.47]], "fractional_positions": {"Zn": "0.0007 0.0007 0.0012; 0.1666 0.2480 0.0012; 0.9988 0.1668 0.2507; 0.1668 0.4119 0.2516; 0.0007 0.0007 0.5012; 0.1666 0.2480 0.5012; 0.9988 0.1668 0.7507; 0.1668 0.4119 0.7516; 0.0020 0.4990 0.0016; 0.1666 0.7503 0.0023; 0.0053 0.6621 0.2530; 0.1667 0.9157 0.2534; 0.0020 0.4990 0.5016; 0.1666 0.7503 0.5023; 0.0053 0.6621 0.7530; 0.1667 0.9157 0.7534; 0.3325 0.0007 0.0012; 0.4982 0.2528 0.0009; 0.3346 0.1668 0.2507; 0.4978 0.4237 0.2521; 0.3325 0.0007 0.5012; 0.4982 0.2528 0.5009; 0.3346 0.1668 0.7507; 0.4978 0.4237 0.7521; 0.3312 0.4991 0.0016; 0.4987 0.7473 0.0013; 0.3281 0.6622 0.2530; 0.4780 0.9037 0.2510; 0.3312 0.4991 0.5016; 0.4987 0.7473 0.5013; 0.3281 0.6622 0.7530; 0.4780 0.9037 0.7510; 0.6667 0.0007 0.9647; 0.8350 0.2528 0.0009; 0.6667 0.1926 0.2506; 0.8356 0.4236 0.2521; 0.6667 0.0007 0.4647; 0.8350 0.2528 0.5009; 0.6667 0.1926 0.7506; 0.8356 0.4236 0.7521; 0.6666 0.5009 0.0016; 0.8346 0.7473 0.0013; 0.6667 0.6676 0.2514; 0.8555 0.9036 0.2508; 0.6666 0.5009 0.5016; 0.8346 0.7473 0.5013; 0.6667 0.6676 0.7514; 0.8555 0.9036 0.7508", "O": "0.0068 0.0013 0.1893; 0.1667 0.2474 0.1900; 0.9990 0.1666 0.4401; 0.1666 0.4142 0.4405; 0.0068 0.0013 0.6893; 0.1667 0.2474 0.6900; 0.9990 0.1666 0.9401; 0.1666 0.4142 0.9405; 0.0044 0.4987 0.1901; 0.1667 0.7504 0.1913; 0.0021 0.6651 0.4413; 0.1666 0.9161 0.4414; 0.0044 0.4987 0.6901; 0.1667 0.7504 0.6913; 0.0022 0.6651 0.9413; 0.1666 0.9161 0.9414; 0.3266 0.0013 0.1894; 0.4938 0.2591 0.1894; 0.3342 0.1666 0.4401; 0.4994 0.4197 0.4408; 0.3266 0.0013 0.6894; 0.4938 0.2591 0.6894; 0.3342 0.1666 0.9401; 0.4994 0.4197 0.9408; 0.3291 0.4988 0.1901; 0.4951 0.7406 0.1899; 0.3311 0.6652 0.4413; 0.4925 0.9119 0.4375; 0.3291 0.4988 0.6901; 0.4951 0.7406 0.6899; 0.3311 0.6652 0.9413; 0.4925 0.9119 0.9375; 0.8396 0.2590 0.1894; 0.6666 0.1759 0.4372; 0.8338 0.4197 0.4407; 0.8396 0.2590 0.6894; 0.6666 0.1759 0.9372; 0.8338 0.4197 0.9407; 0.6667 0.5011 0.1908; 0.8384 0.7405 0.1898; 0.6666 0.6674 0.4405; 0.8408 0.9118 0.4373; 0.6667 0.5011 0.6908; 0.8384 0.7405 0.6898; 0.6666 0.6674 0.9405; 0.8408 0.9118 0.9373", "S": "0.6668 0.0014 0.1844; 0.6668 0.0014 0.6844"}}, "run_times": ["one phase's search with PET-MAD, and its r²SCAN+rVV10 relaxations in our DFT code, 6 runs (96 atoms): 346 to 840 s each on 8 vCPUs (AMD EPYC 9755, Intel Xeon).", "one route's r²SCAN+rVV10 relaxations and elastic bands in our DFT code, with starts and steps from PET-MAD (96 atoms): 491 s on 8 vCPUs (AMD EPYC 9755).", "r²SCAN+rVV10 single points in our DFT code, with a search for lower electronic states and Bader charges (96 atoms): 612 s on 8 vCPUs (AMD EPYC 9755).", "the phases, bands and saddle relaxed again in r²SCAN, in our DFT code, with steps from PET-MAD (96 atoms): 530 s on 8 vCPUs (AMD EPYC 9755).", "r²SCAN single points in our DFT code, with a search for lower electronic states (96 atoms): 145 s on 8 vCPUs (AMD EPYC 9755).", "the phases, bands and saddle relaxed again in PBEsol, in our DFT code, with steps from PET-MAD (96 atoms): 406 s on 8 vCPUs (AMD EPYC 9755).", "PBEsol single points in our DFT code, with a search for lower electronic states (96 atoms): 246 s on 8 vCPUs (AMD EPYC 9755).", "the phases, bands and saddle relaxed again in LDA, in our DFT code, with steps from PET-MAD (96 atoms): 454 s on 8 vCPUs (AMD EPYC 9755).", "LDA single points in our DFT code, with a search for lower electronic states (96 atoms): 104 s on 8 vCPUs (AMD EPYC 9755).", "HSE06 single points in our DFT code, with a search for lower electronic states (96 atoms): 41 s on one H100."]}